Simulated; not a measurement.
{"formula": "AgAu3", "space_group": "P6_3/mmc", "property": "orbital make-up of the electronic states", "method": {"name": "r²SCAN, with Löwdin's projections of the states", "program": "our DFT code", "known_error": "In our tests on 61 crystals, our DFT code and VASP agreed within 0.05 eV on a centre and 1 point on a share nine times in ten, but another choice of orbitals often changes a share by 10 to 60% of itself, and typically moves a centre by 0.1 eV, or by 0.3 for an early metal's d and 0.7 for a metal's p."}, "notes": ["Our DFT code projects the states on free atoms' orbitals, made orthogonal by Löwdin's method, and our own script averages over energy, so counts and shares are approximate.", "A shell's centre is the mean energy of the middle 80% of its filled states, over all its element's atoms, and its marks are the means around their 10% and 90% points. Its count includes its share of the bonds, so a formally empty shell has one too.", "Energies are from the Fermi level, and states are counted down to −12 eV. A shell may have gaps between its marks, so its centre is a mean and needn't be a level. Weight in a distant band can pull a mark far out, and the centre too.", "Densities of states are of both spins, and are converged to about 5%, except beside narrow peaks and in dips. Those at the Fermi level are averaged over about 0.1 eV, so beside a steep edge they take in its tail.", "These states are calculated without spin–orbit coupling, which would split Au 5d."], "caution": "Some of these results are doubtful; see the notes after them.", "values": {"filled_shells": {"Ag 4d": {"electrons_per_atom": 9.9, "centre_eV": -4.53, "lower_mark_eV": -6.2, "upper_mark_eV": -2.7}, "Au 5d": {"electrons_per_atom": 9.8, "centre_eV": -4.28, "lower_mark_eV": -6.3, "upper_mark_eV": -2.4}}, "states_at_the_fermi_level_per_eV_per_atom": 0.27, "mean_states_per_eV_per_atom_in_ranges_from_the_fermi_level": {"−1.5 to 0 eV": 0.24, "−0.3 to 0 eV": 0.24, "0 to 0.3 eV": 0.3, "0 to 1.5 eV": 0.26}, "shares_at_the_fermi_level_percent": {"Au 5d": 24, "Ag 4d": 4, "the rest": 73}, "states_at_the_fermi_level_per_eV_per_atom_of_its_element": {"Ag 4d": 0.04, "Au 5d": 0.086}}, "structure": {"cell": {"a": 5.779, "c": 4.84}, "sites": [["Ag", "2c", "1/3", "2/3", 0.25], ["Au", "6h", 0.8329, 0.6658, 0.25]], "relaxed_in": "r²SCAN", "starting_structure": "a calculated one from the Materials Project"}, "ground_state": {"method": "r²SCAN", "program": "our DFT code", "energy_above_hull_meV_per_atom": 10, "magnetic_order": "none"}, "notes_on_the_results": {"notes": ["Within 1.5 eV of the Fermi level the density of states, per eV and atom and averaged over about 0.1 eV, is highest (0.31) at +0.20 eV. Within 1.5 eV of the Fermi level it is lowest (0.21) at +1.10 eV.", "The rest of the states lies in shells that aren't named, such as most elements' outer s, or in no orbital, as between the atoms. At the Fermi level it is so large that the named shells are a poor description. Most metals' empty p shells aren't projected on, so their neighbours' counts and shares take in part of that weight.", "The remaining notes are on the crystal's structure and ground state.", "The crystal lies 10 meV per atom above another structure of this formula, one from the Materials Project in space group Pm-3m."]}, "run_times": {"this_property": ["Our DFT code, r²SCAN single point with density of states (8 atoms, 392 k-points, 2,366-point k-mesh for the density of states): 63 s on 4 vCPUs (Intel Xeon)."]}}